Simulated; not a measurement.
{"material": "amorphous SiO₂/largely crystalline HfO₂ with an oxide layer of 75% Y and 25% Nb", "family": "dipole layers between amorphous silica and largely crystalline hafnia", "design": {"dopant": "Nb", "codopant": "Y", "share": 75}, "added_cations_1e14_per_cm2": {"Nb": 1.81, "Y": 5.44}, "method": "Learned potentials made this structure. NEP89 quenched the two films, and PET-MAD relaxed them, and then, with every mass set to 25 u, melted the middle of the stack at 5000 K, held it at 3200 K for 4.5 ps, cooled it to 1400 K in 9 ps and then to 100 K, and relaxed it. r²SCAN at 500 eV (PAW, Γ point, dipole correction) then relaxed it for up to 12 steps, towards 0.12 eV/Å. Atoms tagged 0 stayed where the potentials put them, and those tagged 2 moved as one body. The undoped stacks' and crystalline oxides' values were calculated beforehand in the DFT code, with the same PAW files. A threshold shift is the vacuum step of a blank, which is the same stack with a layer of HfO₂, less this stack's.", "check_against_measurements": "This method missed its check: for six elements, differences between mean shifts were 0.32 V off, where 0.25 was allowed and predicting no change gives 0.44. That supports a large change's direction, and not its size. The other quantities are unchecked. No measured shift was compared for Nb. Measured with Y alone, in other stacks: −0.14 V for 0.1 nm of its oxide, and −0.22 V for 0.7 nm (Zheng et al., IEEE Transactions on Electron Devices, 2022).", "limits": "There is no silicon channel, gate metal or fixed charge, and the layer was put at the interface by hand. The potentials have no explicit long-range electrostatics. PET-MAD's energies favour large dipoles more than r²SCAN's do, so it probably exaggerates differences between layers. The slab's free faces can set its gap. The melt's height is fixed by an assumed volume for each oxide, which the added thickness mostly repeats.", "note": "This is one small glass. Its step scatters from glass to glass by 0.6 to 1.2 V, depending on the layer, so only the mean of many is a prediction. A state's shares are as the DFT code divides it among the atoms, and another division would give other shares.", "zero_of_the_shifts": "The blank only adds HfO₂ to HfO₂, which should shift nothing, yet its vacuum step lies 0.26 ± 0.05 V from that of the stack with no layer, for an unknown cause. So the zero of these shifts is unsure by about that much, and those from the blank were mostly more negative than the measured ones.", "threshold_shift_of_all_cells_V": {"mean": -0.374, "standard_error": 0.071, "cells": 128, "mean_from_the_stack_with_no_layer": -0.109}, "r2SCAN": {"vacuum_step_hafnia_less_silica_eV": -1.091, "slab_gap_eV": 3.799, "highest_filled_state_shares": {"O": 0.96, "Si": 0.0, "Hf": 0.04, "Y": 0.0, "Nb": 0.0}, "lowest_empty_state_shares": {"O": 0.35, "Si": 0.01, "Hf": 0.07, "Y": 0.01, "Nb": 0.56}, "threshold_shift_V": -0.77, "largest_force_left_eV_per_angstrom": 0.212, "dopants": {"Nb": {"effective_coordination_number": 4.37, "oxygen_bond_angstrom": 1.901, "share_of_its_oxygens_on_Si": 0.3, "share_of_its_oxygens_on_Hf": 0.6}, "Y": {"effective_coordination_number": 5.01, "oxygen_bond_angstrom": 2.245, "share_of_its_oxygens_on_Si": 0.45, "share_of_its_oxygens_on_Hf": 0.59}}, "Si_O_Si_bridges": 41, "oxygens_on_one_Si": 14, "O_O_bonds": 0}, "structure_from_the_learned_potentials": {"cell_angstrom": [10.5, 10.5, 29.0], "elements": "O O O O Si O Si O O O O O Si O O Si Si Si O Si Si O O O Si O Si O O Si O O O Si O O O O O Si Si O O Si O O O O O Si Si O O O O O O Si Si O Si O O O Si Si O O Si O O Si O Hf Hf O O O O O O O O O O O O Hf O O Hf Hf O O O Hf Hf O O Hf O Hf Hf O Hf Hf Hf Hf O O Hf O Hf O O O O O O O O O O Hf O O O O Hf Hf Hf Hf O O O O Hf O Hf O O Hf O O Y Nb Y O O Y Y O O Y Nb O O O O O O O Y O O O", "tags": "0100111100100001010001101111000100100000111011001000101111110001101011012121122222111221122212221112111211211122221211112111212221121222222121111111111111111111111111", "positions_angstrom": [[7.958, 3.794, 7.48], [6.091, 8.332, 9.794], [5.118, 6.359, 5.18], [9.864, 5.05, 5.929], [2.95, 9.585, 9.479], [0.408, 3.252, 9.352], [4.536, 4.078, 14.446], [8.593, 9.079, 12.241], [9.252, 0.925, 7.632], [0.346, 1.408, 5.499], [3.683, 4.002, 13.055], [6.62, 9.999, 7.494], [1.799, 3.466, 8.443], [5.679, 4.941, 7.269], [5.818, 0.955, 5.321], [0.64, 6.438, 11.545], [1.825, 1.175, 6.176], [7.46, 10.169, 11.727], [1.164, 7.209, 6.387], [4.845, 2.131, 5.872], [5.746, 4.946, 5.636], [6.424, 3.971, 9.526], [9.096, 3.195, 14.296], [1.703, 10.051, 6.182], [0.796, 0.629, 11.181], [7.449, 1.004, 12.58], [10.351, 3.476, 10.819], [8.699, 3.647, 10.833], [5.318, 7.782, 7.51], [0.31, 5.913, 6.961], [3.46, 8.271, 5.835], [5.072, 5.604, 14.766], [8.858, 8.914, 8.661], [5.643, 9.071, 8.443], [3.572, 8.671, 10.68], [2.117, 8.838, 8.26], [7.311, 4.863, 5.172], [4.976, 3.59, 5.12], [1.847, 2.175, 7.464], [2.095, 8.552, 6.662], [9.21, 7.333, 9.258], [10.424, 7.118, 12.838], [7.658, 0.128, 10.117], [9.296, 1.217, 6.002], [0.272, 4.791, 11.706], [3.022, 3.83, 9.429], [4.357, 10.012, 8.761], [9.771, 6.56, 7.986], [8.083, 6.225, 9.917], [6.4, 3.652, 7.953], [5.002, 7.804, 5.91], [8.697, 2.614, 5.426], [10.437, 7.282, 10.324], [8.28, 0.032, 5.453], [10.157, 0.229, 10.106], [0.889, 10.437, 12.674], [2.22, 6.316, 11.466], [8.943, 10.498, 9.047], [9.028, 7.84, 13.286], [5.968, 9.382, 12.046], [6.719, 10.214, 5.857], [3.318, 1.574, 5.598], [5.481, 2.404, 7.382], [2.163, 9.899, 14.999], [1.003, 0.301, 14.287], [8.514, 4.124, 5.984], [2.14, 0.257, 10.289], [6.064, 8.851, 5.232], [7.495, 4.786, 10.502], [6.587, 4.722, 11.829], [1.253, 4.799, 7.694], [5.11, 8.34, 11.093], [6.276, 2.473, 22.056], [8.737, 9.566, 19.718], [7.74, 2.47, 23.449], [7.6, 4.217, 20.134], [10.082, 4.169, 20.068], [1.022, 5.973, 22.06], [1.023, 9.477, 22.056], [1.025, 2.476, 22.066], [8.998, 9.486, 21.859], [3.786, 7.727, 23.815], [2.342, 0.585, 20.07], [6.782, 9.224, 15.017], [4.501, 0.486, 16.01], [6.593, 4.218, 23.878], [3.75, 9.487, 21.86], [0.954, 0.691, 18.659], [2.151, 2.24, 18.195], [3.785, 4.225, 23.826], [5.162, 7.721, 22.35], [7.745, 5.97, 23.448], [10.23, 9.47, 18.248], [1.348, 7.726, 23.868], [9.001, 2.474, 21.867], [5.156, 0.723, 22.348], [6.209, 4.359, 18.704], [4.758, 9.114, 18.01], [7.625, 7.854, 19.976], [10.407, 0.726, 22.351], [4.817, 0.723, 20.178], [6.229, 7.699, 18.541], [3.69, 9.556, 19.766], [6.598, 7.721, 23.874], [3.503, 6.004, 19.73], [9.844, 2.211, 15.785], [7.745, 9.474, 23.445], [3.578, 2.448, 19.675], [10.15, 0.755, 20.222], [2.267, 6.258, 17.855], [2.495, 5.973, 23.445], [6.272, 9.472, 22.06], [2.493, 2.474, 23.454], [9.032, 4.225, 23.822], [1.961, 6.115, 14.944], [1.341, 0.723, 23.878], [2.39, 7.788, 19.913], [10.176, 6.159, 18.259], [2.243, 9.578, 17.876], [7.498, 3.03, 17.883], [9.032, 0.722, 23.824], [7.369, 6.011, 18.253], [4.907, 4.315, 20.261], [8.824, 5.953, 19.759], [6.59, 0.723, 23.874], [10.021, 2.114, 17.99], [3.783, 0.726, 23.822], [1.344, 4.227, 23.88], [10.41, 7.726, 22.346], [8.667, 2.453, 19.613], [0.859, 7.741, 18.6], [10.409, 4.222, 22.354], [10.17, 7.727, 20.236], [9.0, 5.976, 21.862], [9.037, 7.727, 23.816], [3.752, 5.971, 21.862], [2.494, 9.478, 23.444], [3.75, 2.478, 21.868], [5.157, 4.219, 22.354], [4.867, 2.858, 18.139], [6.274, 5.969, 22.063], [3.401, 6.037, 16.14], [4.959, 7.727, 20.192], [0.425, 3.878, 16.126], [7.437, 3.042, 13.05], [3.522, 9.549, 16.35], [1.408, 4.17, 14.246], [8.016, 0.995, 16.1], [5.005, 6.958, 11.892], [0.89, 4.183, 18.226], [3.897, 5.032, 11.116], [3.406, 3.987, 15.638], [2.48, 4.298, 19.766], [6.066, 1.884, 16.589], [8.293, 9.592, 15.896], [7.68, 0.697, 19.56], [5.776, 3.044, 14.628], [10.15, 0.177, 15.238], [4.855, 6.012, 18.111], [0.46, 2.188, 11.63], [9.307, 8.361, 14.818], [7.783, 6.846, 13.38], [5.861, 7.467, 13.899], [1.171, 1.9, 14.561], [4.186, 7.928, 15.628], [7.7, 8.945, 17.609]]}, "structure_after_r2SCAN": {"cell_angstrom": [10.5, 10.5, 29.0], "elements": "O O O O Si O Si O O O O O Si O O Si Si Si O Si Si O O O Si O Si O O Si O O O Si O O O O O Si Si O O Si O O O O O Si Si O O O O O O Si Si O Si O O O Si Si O O Si O O Si O Hf Hf O O O O O O O O O O O O Hf O O Hf Hf O O O Hf Hf O O Hf O Hf Hf O Hf Hf Hf Hf O O Hf O Hf O O O O O O O O O O Hf O O O O Hf Hf Hf Hf O O O O Hf O Hf O O Hf O O Y Nb Y O O Y Y O O Y Nb O O O O O O O Y O O O", "tags": "0100111100100001010001101111000100100000111011001000101111110001101011012121122222111221122212221112111211211122221211112111212221121222222121111111111111111111111111", "positions_angstrom": [[7.958, 3.794, 7.48], [6.071, 8.337, 9.788], [5.118, 6.359, 5.18], [9.864, 5.05, 5.929], [2.944, 9.626, 9.458], [0.376, 3.265, 9.268], [4.633, 4.237, 14.443], [8.69, 9.092, 12.072], [9.252, 0.925, 7.632], [0.346, 1.408, 5.499], [3.876, 4.121, 12.976], [6.62, 9.999, 7.494], [1.799, 3.466, 8.443], [5.679, 4.941, 7.269], [5.818, 0.955, 5.321], [0.762, 6.499, 11.374], [1.825, 1.175, 6.176], [7.526, 10.189, 11.663], [1.164, 7.209, 6.387], [4.845, 2.131, 5.872], [5.746, 4.946, 5.636], [6.395, 4.04, 9.516], [9.095, 3.434, 13.799], [1.703, 10.051, 6.182], [0.811, 0.746, 11.014], [7.544, 1.005, 12.526], [10.32, 3.552, 10.729], [8.691, 3.706, 10.699], [5.318, 7.782, 7.51], [0.31, 5.913, 6.961], [3.46, 8.271, 5.835], [5.25, 5.77, 14.66], [8.858, 8.914, 8.661], [5.643, 9.071, 8.443], [3.554, 8.788, 10.727], [2.117, 8.838, 8.26], [7.311, 4.863, 5.172], [4.976, 3.59, 5.12], [1.847, 2.175, 7.464], [2.095, 8.552, 6.662], [9.225, 7.365, 9.238], [10.651, 7.229, 12.683], [7.646, 0.154, 10.054], [9.296, 1.217, 6.002], [0.283, 4.888, 11.552], [3.039, 3.802, 9.406], [4.357, 10.012, 8.761], [9.771, 6.56, 7.986], [8.098, 6.291, 9.919], [6.4, 3.652, 7.953], [5.002, 7.804, 5.91], [8.697, 2.614, 5.426], [10.529, 7.358, 10.203], [8.28, 0.032, 5.453], [10.163, 0.253, 10.018], [0.942, 10.556, 12.48], [2.329, 6.251, 11.291], [8.929, 10.503, 9.009], [9.28, 7.957, 13.174], [6.029, 9.418, 12.006], [6.719, 10.214, 5.857], [3.318, 1.574, 5.598], [5.481, 2.404, 7.382], [2.366, 10.311, 14.625], [1.142, 0.655, 13.988], [8.514, 4.124, 5.984], [2.155, 0.384, 10.13], [6.064, 8.851, 5.232], [7.511, 4.846, 10.483], [6.59, 4.791, 11.799], [1.253, 4.799, 7.694], [5.096, 8.405, 11.089], [6.294, 2.996, 21.492], [8.783, 10.05, 19.154], [7.759, 2.993, 22.884], [7.625, 4.752, 19.56], [10.121, 4.68, 19.509], [1.041, 6.496, 21.495], [1.042, 10.0, 21.492], [1.044, 2.999, 21.502], [9.017, 10.009, 21.294], [3.805, 8.25, 23.251], [2.354, 1.11, 19.553], [7.133, 9.375, 14.686], [4.809, 0.826, 15.49], [6.612, 4.742, 23.314], [3.768, 10.01, 21.295], [1.025, 1.182, 18.098], [2.207, 2.727, 17.642], [3.804, 4.748, 23.261], [5.181, 8.244, 21.785], [7.764, 6.493, 22.883], [10.245, 9.96, 17.614], [1.367, 8.249, 23.304], [9.02, 2.997, 21.302], [5.175, 1.246, 21.784], [6.252, 4.829, 18.099], [4.939, 9.761, 17.576], [7.652, 8.314, 19.495], [10.426, 1.249, 21.786], [4.863, 1.228, 19.596], [6.272, 8.179, 18.061], [3.688, 10.061, 19.234], [6.617, 8.244, 23.31], [3.527, 6.494, 19.198], [9.928, 2.634, 15.301], [7.764, 9.998, 22.881], [3.588, 2.968, 19.138], [10.158, 1.223, 19.647], [2.292, 6.744, 17.356], [2.514, 6.496, 22.881], [6.291, 9.995, 21.495], [2.512, 2.997, 22.889], [9.051, 4.748, 23.258], [2.201, 6.541, 14.417], [1.36, 1.246, 23.313], [2.406, 8.286, 19.386], [10.211, 6.671, 17.714], [2.375, 10.073, 17.395], [7.591, 3.47, 17.409], [9.051, 1.246, 23.259], [7.412, 6.523, 17.673], [4.953, 4.848, 19.687], [8.844, 6.465, 19.189], [6.608, 1.246, 23.31], [10.107, 2.641, 17.493], [3.802, 1.249, 23.257], [1.363, 4.75, 23.316], [10.429, 8.249, 21.782], [8.758, 2.999, 19.084], [0.906, 8.242, 18.033], [10.428, 4.746, 21.79], [10.196, 8.29, 19.653], [9.018, 6.499, 21.298], [9.056, 8.25, 23.251], [3.771, 6.494, 21.298], [2.513, 10.001, 22.879], [3.769, 3.001, 21.303], [5.176, 4.742, 21.789], [4.968, 3.247, 17.694], [6.292, 6.492, 21.499], [3.525, 6.463, 15.728], [4.963, 8.238, 19.649], [0.425, 4.352, 15.571], [7.233, 3.013, 13.054], [3.762, 9.974, 15.868], [1.618, 4.577, 13.814], [8.141, 1.334, 15.665], [5.046, 7.014, 11.857], [0.94, 4.69, 17.638], [4.093, 5.031, 10.998], [3.364, 4.392, 15.474], [2.503, 4.792, 19.224], [6.336, 1.667, 16.974], [8.58, 9.953, 15.556], [7.693, 1.22, 18.877], [5.807, 3.194, 14.719], [10.334, 0.546, 14.97], [4.888, 6.518, 17.608], [0.45, 2.27, 11.502], [9.672, 8.651, 14.606], [8.108, 6.896, 13.375], [6.17, 7.534, 13.73], [1.277, 2.268, 14.164], [4.45, 8.305, 15.269], [7.707, 9.516, 17.264]]}, "run_times": ["melt and quench of 2 cells with the learned potential PET-MAD, 64 runs (166 atoms): 2,129 to 5,341 s each on 4 vCPUs (AMD EPYC, Intel Xeon).", "r²SCAN relaxation, 128 runs (166 atoms): 112 to 781 s each on 16 vCPUs (AMD EPYC, Intel Xeon).", "HSE06 single point, 4 runs (166 atoms): 390 to 720 s each on 16 vCPUs (AMD EPYC, Intel Xeon)."]}